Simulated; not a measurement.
{"material": "amorphous Zn₆₀In₄₀ oxide", "family": "amorphous oxide semiconductors", "design": {"base": "In", "second": "Zn", "second_percent": 60, "third": null, "third_percent": 0, "fourth": null, "fourth_percent": 0}, "nominal_atomic_percent": {"In": 18.18, "O": 54.55, "Zn": 27.27}, "method": "One cell of this glass, which learned potentials quenched from the melt and DFT then relaxed. One cell's values scatter about the glass's. Springs kept the hot anions from pairing. So fast a quench leaves more disorder than a real glass has, and the composition may really crystallise or unmix. VASP then calculated the cells in r²SCAN+rVV10 at one k-point, without spin. A learned potential proposes how the ions follow a strain or a field, and directions in which it slides are pinned. That can leave one cell's modulus a fifth too high. The moduli are Voigt's averages, an upper bound. Neighbours are counted within 1.32 times the cation's usual distance to its three nearest anions, and their means are over the cations. The mean bond length averages each kind of bond's median. The formation energy is from the elements' crystals and molecules, with no correction. The electrons' responses are plain r²SCAN's. The spectrum is of independent electrons on a finer mesh, with the empty bands raised by HSE06's shift. Tauc's line is fitted where α is 30,000 to 200,000 per cm, and no gap is given where it ends well below the cells' lowest transitions. The index is at 633 nm, from ε∞ in a finite field, with that spectrum's dispersion.", "check_against_measurements": {"summary": "Against measurements on dense films and bulk glasses of oxides and oxynitrides, this method's mean error, and its root-mean-square error in a change, were: density 1% low and 5% (45 cases); Young's modulus 18% low and 21% (29 cases); index 1% high and 3% (34 cases); dielectric constant κ 3% low and 37% (76 cases); Tauc gap 13% low and 23% (31 cases, and 1 with no value). Over amorphous materials of all sorts, they were 1% high and 2% for 50 bond lengths, and 1% high and 13% for 53 coordination numbers. No formation energy or thermal conductivity was compared.", "properties": {"density": {"bar": "met", "least_change_taken_as_resolved": "12%"}, "Young's modulus": {"bar": "missed, with an error in a change of 21% (23% among films), against a bar of 11% and 64% for predicting no change", "least_change_taken_as_resolved": "26%"}, "refractive index": {"bar": "missed, with an error in a change of 4.1% among films, against a bar of 3.5% and 19% for predicting no change", "least_change_taken_as_resolved": "7%"}, "dielectric constant κ": {"bar": "missed, with an error in a change of 37% (45% among films), against a bar of 15% and 90% for predicting no change", "least_change_taken_as_resolved": "57%"}, "mean bond length": {"bar": "missed, with an error in a change of 2.7% among films, against a bar of 2% and 22% for predicting no change", "least_change_taken_as_resolved": "4%"}, "mean coordination number": {"bar": "missed, with an error in a change of 13% (15% among films), against a bar of 10% and 69% for predicting no change", "least_change_taken_as_resolved": "17%"}}}, "atoms_in_the_cell": {"In": 18, "O": 54, "Zn": 27}, "density_g_per_cm3": 6.104, "youngs_modulus_gpa": 85.847, "mean_coordination": 4.6, "mean_bond_length_angstrom": 2.057, "formation_energy_ev_per_atom": -1.627, "static_dielectric_constant": 13.692, "bulk_modulus_gpa": 78.6, "shear_modulus_gpa": 32.568, "hse06_gap_between_levels_at_gamma_ev": 2.155, "failures": [], "structure_from_the_learned_potential": {"cubic_cell_side_angstrom": 10.876, "positions_angstrom": {"In": [[8.611, 6.279, 6.387], [7.129, 4.156, 4.286], [0.209, 9.083, 5.604], [0.949, 2.848, 10.384], [4.142, 7.971, 0.751], [9.076, 1.29, 5.59], [3.741, 2.244, 3.724], [10.456, 10.196, 0.382], [6.605, 4.721, 1.066], [2.802, 7.451, 6.169], [1.728, 8.659, 9.358], [3.053, 0.427, 0.437], [1.693, 8.49, 2.655], [9.281, 8.72, 8.641], [5.098, 10.296, 2.683], [7.918, 1.439, 2.291], [5.563, 6.761, 6.554], [3.55, 5.213, 9.17]], "O": [[8.321, 2.19, 7.31], [0.532, 2.283, 8.435], [7.713, 6.151, 0.12], [9.469, 8.224, 6.517], [3.376, 9.988, 9.665], [10.739, 5.833, 1.725], [8.653, 9.351, 10.639], [10.872, 0.216, 6.111], [5.339, 5.976, 8.434], [7.681, 9.932, 7.969], [0.892, 8.594, 0.681], [0.083, 9.998, 9.111], [2.204, 8.866, 4.704], [4.369, 3.348, 8.214], [1.224, 8.134, 7.294], [6.066, 5.455, 2.968], [2.769, 6.768, 2.067], [8.182, 10.453, 4.771], [8.18, 6.865, 8.438], [4.997, 4.263, 10.825], [8.935, 5.427, 4.386], [9.728, 0.328, 2.21], [4.049, 6.051, 5.198], [0.976, 0.848, 0.521], [6.964, 10.59, 1.79], [7.041, 7.616, 5.42], [6.897, 4.99, 6.25], [3.255, 9.665, 1.723], [10.844, 6.974, 9.487], [2.987, 7.137, 10.094], [5.215, 8.179, 2.633], [3.235, 4.077, 2.767], [2.632, 0.199, 7.044], [7.532, 2.077, 4.255], [2.022, 4.699, 10.566], [8.257, 7.908, 2.633], [10.656, 8.515, 3.605], [2.69, 2.74, 5.656], [6.002, 8.447, 10.676], [4.433, 8.5, 6.927], [1.195, 5.424, 4.577], [4.657, 0.283, 4.495], [5.403, 0.853, 7.219], [6.469, 1.201, 10.026], [3.127, 2.266, 10.406], [2.403, 5.61, 7.406], [10.131, 4.926, 7.06], [9.818, 3.966, 10.082], [0.543, 3.216, 1.7], [10.401, 2.584, 4.618], [8.05, 3.459, 1.845], [5.306, 3.142, 5.029], [1.959, 0.895, 3.703], [4.431, 1.359, 1.885]], "Zn": [[1.328, 4.802, 2.726], [0.843, 0.489, 7.918], [6.526, 6.996, 9.472], [6.649, 7.348, 3.544], [9.778, 4.171, 1.212], [7.145, 0.917, 8.223], [2.597, 4.628, 5.693], [1.141, 6.436, 0.287], [6.806, 10.314, 10.644], [10.524, 4.418, 5.119], [9.717, 3.235, 8.181], [1.104, 1.716, 5.298], [3.557, 1.9, 7.234], [5.048, 2.432, 9.869], [4.073, 5.868, 3.243], [5.638, 3.777, 6.927], [8.961, 9.62, 3.219], [2.952, 10.584, 5.164], [9.759, 6.739, 3.111], [3.363, 3.686, 0.912], [6.033, 1.286, 5.421], [0.593, 6.123, 7.847], [0.529, 1.46, 2.496], [4.287, 10.161, 7.909], [9.263, 5.791, 9.763], [7.669, 9.291, 6.182], [7.697, 8.001, 0.848]]}}, "structure_relaxed_by_dft": {"cubic_cell_side_angstrom": 10.851, "positions_angstrom": {"In": [[8.586, 6.261, 6.363], [7.118, 4.136, 4.263], [0.208, 9.069, 5.594], [0.938, 2.845, 10.36], [4.121, 7.945, 0.735], [9.06, 1.3, 5.539], [3.736, 2.225, 3.722], [10.424, 10.191, 0.389], [6.58, 4.744, 1.058], [2.785, 7.422, 6.144], [1.726, 8.651, 9.339], [3.045, 0.431, 0.442], [1.677, 8.476, 2.647], [9.272, 8.68, 8.632], [5.087, 10.249, 2.671], [7.853, 1.447, 2.216], [5.547, 6.717, 6.551], [3.543, 5.186, 9.147]], "O": [[8.303, 2.191, 7.265], [0.548, 2.296, 8.398], [7.707, 6.154, 0.124], [9.446, 8.206, 6.507], [3.386, 9.964, 9.652], [10.704, 5.841, 1.722], [8.639, 9.322, 10.618], [10.829, 0.224, 6.094], [5.321, 5.971, 8.434], [7.642, 9.893, 7.999], [0.892, 8.591, 0.674], [0.074, 9.987, 9.096], [2.2, 8.833, 4.687], [4.373, 3.338, 8.2], [1.222, 8.123, 7.282], [6.05, 5.439, 2.963], [2.735, 6.737, 2.056], [8.11, 10.436, 4.79], [8.16, 6.837, 8.411], [4.965, 4.28, 10.807], [8.916, 5.413, 4.367], [9.681, 0.358, 2.203], [4.047, 6.024, 5.186], [0.971, 0.86, 0.518], [6.953, 10.528, 1.78], [7.017, 7.588, 5.424], [6.886, 4.957, 6.234], [3.246, 9.638, 1.712], [10.806, 6.973, 9.464], [2.971, 7.115, 10.059], [5.179, 8.13, 2.629], [3.225, 4.056, 2.778], [2.622, 0.189, 7.042], [7.535, 2.067, 4.202], [2.005, 4.684, 10.53], [8.22, 7.899, 2.65], [10.616, 8.526, 3.596], [2.7, 2.722, 5.652], [5.98, 8.435, 10.657], [4.425, 8.476, 6.885], [1.208, 5.453, 4.578], [4.663, 0.254, 4.485], [5.401, 0.85, 7.202], [6.512, 1.23, 10.027], [3.127, 2.262, 10.378], [2.398, 5.597, 7.388], [10.109, 4.917, 7.033], [9.788, 3.936, 10.059], [0.552, 3.226, 1.698], [10.406, 2.58, 4.582], [8.014, 3.469, 1.829], [5.305, 3.106, 4.996], [1.965, 0.879, 3.694], [4.452, 1.353, 1.886]], "Zn": [[1.338, 4.83, 2.715], [0.832, 0.488, 7.905], [6.519, 6.992, 9.452], [6.619, 7.32, 3.554], [9.753, 4.176, 1.229], [7.143, 0.925, 8.197], [2.607, 4.605, 5.68], [1.142, 6.422, 0.284], [6.799, 10.279, 10.582], [10.518, 4.415, 5.095], [9.698, 3.237, 8.14], [1.116, 1.701, 5.308], [3.548, 1.887, 7.242], [5.056, 2.43, 9.861], [4.064, 5.858, 3.231], [5.637, 3.709, 6.883], [8.9, 9.628, 3.22], [2.966, 10.537, 5.171], [9.73, 6.745, 3.112], [3.339, 3.683, 0.92], [6.06, 1.237, 5.387], [0.589, 6.111, 7.832], [0.515, 1.479, 2.518], [4.298, 10.122, 7.892], [9.24, 5.763, 9.74], [7.628, 9.261, 6.2], [7.676, 7.999, 0.865]]}}, "run_times": ["melt and quench on the learned potential PET-MAD-S 1.6, 6 runs (99 atoms): 2,056 to 3,878 s each on 16 vCPUs (AMD EPYC, Intel Xeon).", "r²SCAN+rVV10 relaxation in VASP, 6 runs (99 atoms): 710 to 2,704 s each on 16 vCPUs (AMD EPYC, Intel Xeon).", "r²SCAN response to a field in VASP, 4 runs (99 atoms): 1,694 to 2,965 s each on 16 vCPUs (AMD EPYC, Intel Xeon).", "r²SCAN+rVV10 force constants in VASP, 4 runs (99 atoms): 1,509 to 2,227 s each on 16 vCPUs (AMD EPYC, Intel Xeon).", "r²SCAN+rVV10 elastic constants in VASP, 6 runs (99 atoms): 1,899 to 3,127 s each on 16 vCPUs (AMD EPYC, Intel Xeon).", "HSE06 levels in VASP, 4 runs (99 atoms): 244 to 322 s each on 16 vCPUs (AMD EPYC, Intel Xeon).", "r²SCAN optical spectrum in VASP, 4 runs (99 atoms): 1,388 to 2,127 s each on 16 vCPUs (AMD EPYC, Intel Xeon).", "r²SCAN response to a field in VASP (again, by damped steps, as the Born charges had missed their sum rule) (99 atoms): 6,464 s on 16 vCPUs (AMD EPYC)."]}